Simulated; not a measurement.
{"formula": "Cu7P12S9Cl7", "space_group": "P6_3mc", "property": "Bader charges", "method": {"name": "r²SCAN, with Bader's analysis of the density", "program": "our DFT code", "known_error": "In our tests on over 100 crystals, our DFT code's and VASP's mean charges of an element differed by 0.01 e in the median, and by about 0.3 e at most, in perchlorates, where our DFT code's match a calculation with all the electrons."}, "notes": ["Sites are numbered by element in the order of the structure's list, and are given only where an element's atoms differ by 0.05 e or more.", "A Bader charge is not an oxidation state: in a salt it's usually smaller, and in an alloy it also counts how the atoms share the space.", "Our own script averages the atoms' charges, and gives any maximum of the density on a bond between two like atoms of a non-metal or metalloid to those atoms.", "The remaining notes are on the crystal's structure and ground state.", "r²SCAN binds monovalent Cu in halides too weakly against divalent Cu and the metal, by 0.3 to 0.5 eV for each Cu atom in our tests against measurement. So it makes the real CuCl, CuBr and CuI unstable, and halides with less Cu too stable.", "r²SCAN puts Cu's and Ag's filled d levels too high, so such a compound's gap is typically 0.6 to 1.1 eV too narrow, and can close."], "structure": {"cell": {"a": 16.599, "c": 6.252}, "sites": [["Cu", "2b", "1/3", "2/3", 0], ["Cu", "6c", 0.0788, 0.9212, 0.0458], ["Cu", "6c", 0.4552, 0.5448, 0.5525], ["P", "6c", 0.1488, 0.8512, 0.1593], ["P", "6c", 0.2605, 0.7395, 0.135], ["P", "12d", 0.1675, 0.4751, 0.4238], ["S", "6c", 0.2031, 0.7969, 0.9318], ["S", "12d", 0.0702, 0.3373, 0.3515], ["Cl", "2b", "1/3", "2/3", 0.6389], ["Cl", "6c", 0.0733, 0.9267, 0.6732], ["Cl", "6c", 0.4697, 0.5303, 0.9144]], "relaxed_in": "r²SCAN", "starting_structure": "a calculated one from the Materials Project"}, "values": {"mean_charges_e": {"Cu": 0.57, "P": 0.5, "S": -0.61, "Cl": -0.64}, "charges_of_unlike_sites_e": {"Cu1": 0.47, "Cu2": 0.6, "Cu3": 0.57, "P1": 0.91, "P2": 0.34, "P3": 0.38}, "mean_basin_volumes_Å3": {"Cu": 14.1, "P": 17.2, "S": 27.3, "Cl": 27.9}}, "ground_state": {"method": "r²SCAN", "program": "our DFT code", "energy_above_hull_meV_per_atom": 1, "magnetic_order": "none"}, "run_times": {"this_property": ["Our DFT code, r²SCAN single point with Bader charges (70 atoms, 54 k-points): 1.8 min on 16 vCPUs (AMD EPYC)."]}}